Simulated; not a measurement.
{"formula": "Mg4Ag15Al", "space_group": "P4/mmm", "property": "electric field gradients and quadrupole couplings", "method": {"name": "r²SCAN", "program": "dft", "known_error": "In our tests on 74 crystals, 83 quadrupole couplings of various elements lay typically 10% from the measured ones, and within 25% four times in five, though small ones can be far off."}, "notes": ["The gradients are for atoms at rest. Vzz is the tensor's principal value of largest size. A coupling is the size of eQVzz/h, for the isotope's tabulated quadrupole moment Q (Stone, IAEA, INDC(NDS)-0833, 2021). A site's number counts its element's sites in the structure's order."], "caution": "Some of these results are doubtful; see the notes after them.", "structure": {"cell": {"a": 4.106, "c": 20.533}, "sites": [["Mg", "2g", 0, 0, 0.1977], ["Mg", "2g", 0, 0, 0.3992], ["Ag", "1c", 0.5, 0.5, 0], ["Ag", "2e", 0, 0.5, 0.5], ["Ag", "2h", 0.5, 0.5, 0.1975], ["Ag", "2h", 0.5, 0.5, 0.3991], ["Ag", "4i", 0, 0.5, 0.0965], ["Ag", "4i", 0, 0.5, 0.2984], ["Al", "1a", 0, 0, 0]], "relaxed_in": "r²SCAN", "starting_structure": "a calculated one from the Alexandria database"}, "values": {"sites": {"Mg1": {"Vzz_1e21_V_per_m2": 0.14, "asymmetry": 0.0, "isotope": "25Mg", "quadrupole_coupling_size_MHz": 0.683, "highest_NQR_line_MHz": 0.205}, "Mg2": {"Vzz_1e21_V_per_m2": 0.02}, "Ag1": {"Vzz_1e21_V_per_m2": -2.82, "asymmetry": 0.0}, "Ag2": {"Vzz_1e21_V_per_m2": -3.08, "asymmetry": 0.01}, "Ag3": {"Vzz_1e21_V_per_m2": -3.31, "asymmetry": 0.0}, "Ag4": {"Vzz_1e21_V_per_m2": -3.22, "asymmetry": 0.0}, "Ag5": {"Vzz_1e21_V_per_m2": -3.02, "asymmetry": 0.03}, "Ag6": {"Vzz_1e21_V_per_m2": -3.23, "asymmetry": 0.04}, "Al": {"Vzz_1e21_V_per_m2": -0.37, "asymmetry": 0.0, "Vzz_axis": "along c", "isotope": "27Al", "quadrupole_coupling_size_MHz": 1.3, "highest_NQR_line_MHz": 0.39}}}, "ground_state": {"method": "r²SCAN", "program": "dft", "energy_above_hull_meV_per_atom": 13, "magnetic_order": "none"}, "notes_on_the_results": {"notes": ["At Al, a coarser mesh of k-points changes the gradient by 17%.", "By Löwdin's projections, Al's p orbital along the axis of Vzz holds 0.98 electrons, and the two across it 0.90 each on average. These counts move charge from anions to cations, so they compare only between sites with like neighbours, and to about 0.03 electron. In our tests an imbalance of under 0.2 electron followed the gradient poorly.", "At Mg1, Mg2, Ag1, Ag2, Ag3, Ag4, Ag5 and Ag6, a coarser mesh of k-points may change the gradient by up to a quarter, or by 0.04 × 10²¹ V/m² where it is small.", "At Mg2 the asymmetry comes out as 0.00, and 25Mg's coupling and highest NQR line as 0.079 and 0.024 MHz. Only Vzz is given as a value, and it shows only that the gradient is near zero, since in a metal so small a one may be mostly the k-mesh's noise."]}, "run_times": {"this_property": ["r²SCAN single point with electric field gradients, 2 runs (20 atoms): 15 s (512 k-points) and 22 s (288 k-points) on 16 vCPUs.", "r²SCAN single point (20 atoms, 676 k-points): 84 s on 16 vCPUs (Intel Xeon).", "Together these used 32 vCPU-minutes."]}}